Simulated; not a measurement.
{"formula": "DyRh3B", "space_group": "Pm-3m", "property": "magnetic moments under pressure", "method": {"name": "r²SCAN, from cells of slightly less and more volume with the shape and atoms relaxed, at 0 K", "program": "our DFT code", "known_error": "In our tests of r²SCAN on three strongly magnetic metals, the net moment's fall with pressure was within 12% of the measured one in two of them, but three times too small in YFe₂, and in 29 crystals whose d ln m/d ln V was 1 or more, another meta-GGA found no magnetic order in half, and typically differed by a factor of two in the rest; none of those tests used our PAW files with 4f in the core."}, "notes": ["The remaining notes are on the crystal's structure and ground state.", "Dy is calculated as trivalent, with its 4f electrons held in the core, so their moment and levels are left out. Its PAW file is pslibrary's, regenerated with an added f projector that was set by agreement with VASP."], "caution": "The crystal's structure or ground state is in some doubt; see the notes after the results.", "structure": {"cell": {"a": 4.167}, "sites": [["Dy", "1a", 0, 0, 0], ["Rh", "3c", 0, 0.5, 0.5], ["B", "1b", 0.5, 0.5, 0.5]], "relaxed_in": "r²SCAN", "starting_structure": "a measured one from the Crystallography Open Database"}, "values": {"log_moment_slope_with_log_volume": 6.71, "hydrostatic_bulk_modulus_GPa": 198}, "ground_state": {"method": "r²SCAN", "program": "our DFT code", "energy_above_hull_meV_per_atom": 0, "magnetic_order_without_4f_moments": "ferromagnetic", "kind_of_order_is_decided_in_this_method": false}, "notes_on_the_results": {"notes": ["With 2% less and more volume (steps of 0.02 in ln V), and the shape and atoms relaxed, in the same magnetic order, the pressure changes by +4.14 and −3.78 GPa, which is a bulk modulus of 198 GPa.", "The integral of the spin density's size, which is 0.15 μB per atom, changes by −13.59% when squeezed and by +13.24% when stretched, so d ln m/d ln V is 6.71. The net moment changes by −0.065 and +0.062 μB per formula unit.", "The remaining notes are on the crystal's structure and ground state.", "The magnetic order is undecided, since the lowest states are too close to rank with confidence. DFT often gives a metal weak moments, outside its 4f shells, that the real one lacks, so this one's may not be real."]}, "run_times": {"this_property": ["Our DFT code, r²SCAN relaxation in a fixed cell, 3 runs (5 atoms, 1,372 k-points, spin-polarised, 1 step): 7 to 8 s each on 16 vCPUs (AMD EPYC), summing to 22 s."]}}